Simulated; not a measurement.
{"formula": "Mn2CoSnC", "space_group": "C2/m", "property": "relaxed structure and formation energy", "method": {"name": "r²SCAN", "program": "dft", "known_error": "On magnetic metals in our tests, it missed measured formation enthalpies by 0.08 eV per atom and volumes by 2% on average. Its competing phases and elements may have used any of our builds. Put on one zero, their energies agreed within 0.13 meV per atom in nine of ten, but about one magnetic run in fifty ended in another state."}, "notes": ["A learned potential took the relaxation's first steps, and DFT finished it. No distortion of lower symmetry was looked for, except any that an order of spins or orbitals brings, so the crystal may be unstable against one.", "The values with spin–orbit coupling rest on a further run, with no atom moved and the spins started along c. All the others leave it out.", "The hull is built from a list of measured and predicted phases of these elements, in the same method. Most of those were relaxed by a learned potential and then loosely by DFT, which in a few left the potential's cell as it was.", "In our tests the cohesive energies of 22 transition metals missed by 0.4 eV per atom on average, and a compound carries its elements' errors in proportion.", "The states at the Fermi level are averaged over about 0.1 eV.", "Our list of phases has no other structure of this formula, so none was compared.", "r²SCAN puts the magnetic metals Cr, Fe and Co too low in energy beside many of their compounds, so one that has been made can seem unstable, most of all where that element is among its competing phases. In our tests, the formation energies of CoSb, Co₂P, Zr₂Co, HfCo₂, FeGe, FeSi and Cr₃Si lay about 0.1 to 0.2 eV per atom above measured ones, but those of Pt's alloys with Cr or Fe (CrPt₃, FePt, FePt₃ and Fe₃Pt) lay about as far below. r²SCAN puts grey tin, the reference for Sn, about 0.1 eV per atom too far below white tin, the metal (against the real difference in Mehl et al., arXiv:2010.07168). So a metal's formation energy can be about 0.1 eV too high for each Sn atom, as our fit to measured intermetallics also finds, with a wide scatter. That changes its energy above the hull only where elemental Sn is a competing phase.", "r²SCAN can give a metal moments that are too large, or that the real one lacks, and can choose the wrong order."], "structure": {"cell": {"a": 5.746, "b": 5.669, "c": 3.95, "beta": 93.15}, "sites": [["Mn", "4e", 0.25, 0.25, 0], ["Co", "2c", 0, 0, 0.5], ["Sn", "2d", 0, 0.5, 0.5], ["C", "2a", 0, 0, 0]], "relaxed_in": "r²SCAN", "before_relaxation": {"source": "a calculated one from the Alexandria database", "space_group": "P4/mmm", "cell": {"a": 3.877, "c": 3.925}, "sites": [["Mn", "2e", 0, 0.5, 0.5], ["Co", "1a", 0, 0, 0], ["Sn", "1c", 0.5, 0.5, 0], ["C", "1b", 0, 0, 0.5]]}}, "values": {"formation_energy_eV_per_atom": 0.019, "energy_above_hull_meV_per_atom": 155, "cohesive_energy_eV_per_atom": 4.39, "band_gap_eV": 0.0, "states_at_fermi_level_per_eV_per_atom": 0.45, "unenhanced_sommerfeld_coefficient_mJ_per_K2_per_mol_of_atoms": 1.07, "density_g_per_cm3": 7.74, "volume_Å3_per_atom": 12.85, "magnetic_order": "antiferromagnetic", "kind_of_order_is_decided_in_this_method": true, "net_moment_μB_per_formula_unit": 0.0, "formation_energy_with_spin_orbit_eV_per_atom": 0.019, "band_gap_with_spin_orbit_eV": 0.0, "states_at_fermi_level_with_spin_orbit_per_eV_per_atom": 0.45, "dimensions_of_bonding": 3, "is_polar": false, "nearest_neighbours_Å": {"Co–C": 1.98, "Mn–C": 2.02, "Mn–Sn": 2.77}, "neighbours": {"Mn": "2 C at 2.02 Å (180° apart), 4 Co (2 at 2.77 and 2 at 2.88 Å), 4 Sn (2 at 2.77 and 2 at 2.88 Å) and 4 Mn (2 at 2.83 and 2 at 2.87 Å)", "Co": "2 C at 1.98 Å (180° apart), 8 Mn (4 at 2.77 and 4 at 2.88 Å) and 4 Sn (2 at 2.83 and 2 at 2.87 Å)", "Sn": "8 Mn (4 at 2.77 and 4 at 2.88 Å) and 4 Co (2 at 2.83 and 2 at 2.87 Å) [cuboctahedron]", "C": "2 Co at 1.98 Å and 4 Mn at 2.02 Å [CCo₂Mn₄ octahedron]"}, "shortest_distances_of_other_pairs_Å": {"Co–Co": 3.95, "Sn–Sn": 3.95}, "lowest_mixture_of_other_formulas": [{"formula": "Mn2Co", "space_group": "I4/mmm", "share_of_atoms": 0.6, "formation_energy_eV_per_atom": -0.227, "structure_is_from": "our own calculations"}, {"formula": "C", "share_of_atoms": 0.2}, {"formula": "Sn", "share_of_atoms": 0.2}], "energy_above_that_mixture_meV_per_atom": 155}, "notes_on_the_results": {"notes": ["The crystal's relaxation began in space group P4/mmm with 5 atoms in the primitive cell, and didn't keep that symmetry.", "The formation energy is relative to antiferromagnetic δ-Mn (lower in r²SCAN than its usual form), ferromagnetic fcc Co (lower in r²SCAN than its usual form), grey Sn and graphite."]}, "run_times": {"relaxation_and_ground_state": ["The learned potential PET-OMat, first guess at the structure, which DFT may not use (5 atoms): 10 s on 4 vCPUs (Intel Xeon).", "r²SCAN single point, 10 runs (spin-polarised): from 5 s (5 atoms, 150 k-points) to 18 s (10 atoms, 320 k-points, light settings) on 4 vCPUs (AMD EPYC), summing to 1.7 min.", "r²SCAN single point, 3 runs (10 atoms, spin-polarised): from 9 s (7×7×7 k-mesh, light settings) to 15 s (9×9×9 k-mesh) on 16 vCPUs (AMD EPYC), summing to 35 s.", "r²SCAN relaxation (5 atoms, 640 k-points, spin-polarised, 12 steps): 27 s on 4 vCPUs (AMD EPYC).", "r²SCAN relaxation, 2 runs (10 atoms, spin-polarised, 6 steps): 12 s (294 k-points) and 19 s (7×7×7 k-mesh) on 16 vCPUs (AMD EPYC).", "r²SCAN single point with band energies (10 atoms, 9×9×9 k-mesh, bands at 418 k-points, spin-polarised): 39 s on 16 vCPUs (AMD EPYC).", "r²SCAN single point with density of states (10 atoms, 144 k-points, 1,152-point k-mesh for the density of states, spin-polarised): 18 s on 16 vCPUs (AMD EPYC).", "r²SCAN+SOC single point with density of states (10 atoms, 144 k-points, 1,152-point k-mesh for the density of states): 54 s on 16 vCPUs (AMD EPYC).", "Together these used 56 vCPU-minutes."]}}